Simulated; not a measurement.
{"formula": "PdPt4Sb", "space_group": "P-1", "property": "plasma frequency and Fermi velocity", "method": {"name": "r²SCAN", "program": "The DFT code and BoltzTraP2 26.3.1", "known_error": "In our tests on 28 metals, its plasma frequencies missed the measured ones by 13% in the median and were mostly too high, most of all in the magnets Fe and FeSn, at 1.7 and 2.6 times the measured."}, "notes": ["BoltzTraP2 interpolated the bands from 12352 irreducible k-points. The sums over the Fermi surface are at 300 K, without spin–orbit coupling. The plasma frequency is Drude's, unscreened. All electrons are taken to have one mean free path λ, which isn't calculated. Correlations that make electrons heavier are left out."], "values": {"plasma_frequency_eV": 3.63, "rms_fermi_velocity_1e5_m_per_s": 3.38, "resistivity_times_mean_free_path_1e-16_ohm_m2": 14.1, "lowest_plasma_frequency_eV": 3.22, "highest_plasma_frequency_eV": 4.09, "resistivity_times_mean_free_path_along_best_axis_1e-16_ohm_m2": 12.0, "resistivity_times_mean_free_path_along_worst_axis_1e-16_ohm_m2": 17.0}, "structure": {"cell": {"a": 4.928, "b": 6.293, "c": 6.482, "alpha": 83.03, "beta": 82.65, "gamma": 78.89}, "sites": [["Pd", "2i", 0.1248, 0.4674, 0.2893], ["Pt", "2i", 0.1341, 0.1252, 0.6332], ["Pt", "2i", 0.1014, 0.7817, 0.9499], ["Pt", "2i", 0.365, 0.6965, 0.5472], ["Pt", "2i", 0.4017, 0.3534, 0.8815], ["Sb", "2i", 0.3556, 0.049, 0.2409]], "relaxed_in": "r²SCAN", "starting_structure": "a calculated one from the Alexandria database"}, "ground_state": {"method": "r²SCAN", "program": "dft", "energy_above_hull_meV_per_atom": 93, "magnetic_order": "none"}, "notes_on_the_results": {"notes": ["The plasma frequency is 4.09 eV at 14° from a, 3.54 at 19° from [01−1] and 3.22 at 21° from [011], with a root mean square of 3.63. On their own k-mesh, these sums have 0.72 states per eV and atom at the Fermi level.", "The resistivity times λ is 12.0 × 10⁻¹⁶ Ω m² at 9° from a, 14.1 at 20° from [01−1] and 17.0 at 25° from b, with a harmonic mean of 14.1."]}, "run_times": {"this_property": ["r²SCAN single point with band energies, 27 runs (12 atoms, 240 k-points): from 25 s to 78 s (both of those: bands at 882 k-points) on 16 vCPUs, summing to 23 min.", "BoltzTraP2, band interpolation and Boltzmann transport, 3 runs (12 atoms): from 6 s (8 bands, 202 irreducible k-points) to 10 s (9 bands, 1,464 irreducible k-points) on 4 vCPUs (AMD EPYC), summing to 23 s.", "BoltzTraP2, band interpolation and Boltzmann transport, 2 runs (12 atoms, 9 bands): 37 s (4,292 irreducible k-points) and 7.8 min (12,352 irreducible k-points) on 32 vCPUs.", "Together these used 11 vCPU-hours."]}}